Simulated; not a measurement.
{"formula": "SrGaTaO5", "space_group": "C2/c", "property": "doping limits", "method": {"name": "r²SCAN supercells of the charged native defects, at one k-point, corrected for their size, and set against HSE06's band edges", "program": "VASP 6.6.1, with our DFT code for the band edges and the permittivity, and pydefect 0.10.1 for the correction", "known_error": "Where two crystals' limits differed by 0.75 eV or more, the one with the lower value had reached the higher measured carrier density in 26 of 26 p-type pairs, mostly against three oxides, and 36 of 47 n-type ones, and in wide gaps the limits can be too hopeful by 0.7 eV or more."}, "notes": ["The limits are from vacancies of Sr, Ga, Ta and O; interstitial Sr, Ga, Ta and O; the antisites O on Sr, O on Ga, O on Ta, Sr on O, Ga on O, Ga on Sr, Ta on O, Ta on Sr, Ta on Ga, Sr on Ga, Sr on Ta and Ga on Ta. Net charges are in brackets, with any spin. With its electrons paired, each is taken at its usual charges, or, if it has none, at growing charges of both signs, up to one that is too great for it, and beyond 4 only as far as its ions' full charges lead. Unpaired electrons are tried where one of those states has a level for them. A listed state needn't be the defect's stable one anywhere in the gap, and at a high charge may include carriers that the host traps beside it. The supercell has 80 atoms, and its images lie 10.5 Å apart. There, at one mean-value k-point, away from Γ, VASP relaxed 170 defect structures with PBEsol, and then, with r²SCAN, each defect's best at each charge that it held. A relaxation stops, often at its first step in the second functional, once it is predicted to gain under 4 meV more in the first or 8 meV in the second, and that gain is counted. One that runs out of steps may have up to 50 meV left. The size correction (after Kumagai and Oba) uses a static permittivity of 13 to 38 by axis.", "A limit is the Fermi level at which the first of these native defects costs nothing, and says nothing of whether a dopant dissolves or is shallow.", "The remaining notes are on the crystal's structure and ground state.", "In a wide-gap oxide of Ti, V, Nb, Ta, Mo or W, the gap in r²SCAN is typically 0 to 15% below the measured edge of absorption, by our tests."], "structure": {"cell": {"a": 6.912, "b": 9.239, "c": 7.482, "beta": 113.98}, "sites": [["Sr", "4e", 0, 0.3301, 0.25], ["Ga", "4e", 0, 0.6864, 0.25], ["Ta", "4a", 0, 0, 0], ["O", "4e", 0, 0.062, 0.25], ["O", "8f", 0.0961, 0.2008, 0.5999], ["O", "8f", 0.2003, 0.4402, 0.9129]], "relaxed_in": "r²SCAN", "starting_structure": "a calculated one from the Alexandria database"}, "values": {"host_band_gap_eV": 5.22, "p_type_limit_above_valence_band_eV": 1.75, "n_type_limit_below_conduction_band_eV": 0.81, "growth_for_these_limits": "the best for each doping"}, "ground_state": {"method": "r²SCAN", "program": "our DFT code", "energy_above_hull_meV_per_atom": 0, "magnetic_order": "none"}, "notes_on_the_results": {"notes": ["Aligned by the mean electrostatic potential, HSE06's valence-band top lies 0.74 eV below r²SCAN's, and its conduction-band bottom 0.34 eV above r²SCAN's, whose gap is 4.14 eV with the supercell's settings. These values leave out spin–orbit coupling, which narrows the ground state's gap by 0.05 eV. HSE06 can make a gap this wide too narrow, and both limits too hopeful. In our tests the limits were up to 0.7 eV too hopeful in main-group oxides and nitrides, and the gaps fell shortest in salts, while those of titanates and a tantalate were about right. The chemical potentials are bounded by the crystal's competing phases, calculated in our DFT code with r²SCAN at 0 K, and by O₂ at 1000 K and 1 bar, with free energies from CODATA and the NIST-JANAF tables. Any lower form of its own formula is ignored.", "p-type limit: 1.75 eV, counted from the valence-band top into the gap. With the Fermi level there, Ta on Ga (2+) costs nothing. This is in the growth that favours p-type doping most, with chemical potentials, counted from the elements at 0 K, of −5.83 eV for Sr, −3.57 eV for Ga, −8.68 eV for Ta and −1.10 eV for O, in equilibrium with O₂ gas at 1000 K and 1 bar, solid Ga₂O₃ from the Materials Project and solid Sr₂GaTaO₆ from the Materials Project.", "In that growth, with the Fermi level at the valence-band top, the formation energies, in the order in which the donors would pin it, are −3.50 eV for Ta on Ga (2+), −2.75 eV for the O vacancy (2+), −6.70 eV for Ga on O (5+), −3.73 eV for interstitial Ga (3+), −4.19 eV for Sr on O (4+), −7.30 eV for Ta on O (7+), −4.89 eV for interstitial Ta (5+), −2.90 eV for Ta on Sr (3+), −4.44 eV for Sr on O (5+, spin 1/2), −1.47 eV for interstitial Sr (2+), −4.36 eV for Ta on O (6+, spin 1/2), −2.08 eV for interstitial Sr (3+, spin 1/2), −2.21 eV for Ga on O (4+, spin 1/2), −1.64 eV for interstitial Ta (4+, spin 1/2), −0.81 eV for Ga on O (3+), −0.22 eV for Sr on O (3+, spin 1/2), −0.02 eV for interstitial Ga (2+, spin 1/2), 0.04 eV for Ga on Sr (+), 0.24 eV for Ta on O (5+), 1.00 eV for Ta on Sr (2+, spin 1/2), 2.91 eV for Ta on O (4+, spin 1/2), 2.36 eV for O on Ga (3+), 3.10 eV for O on Sr (3+, spin 3/2), 2.35 eV for Sr on O (2+), 4.86 eV for O on Ta (4+, spin 1/2), 2.90 eV for O on Ga (2+, spin 1/2), 3.03 eV for Ga on O (2+, spin 1/2), 5.08 eV for O on Ta (3+, spin 1), 1.71 eV for Ta on Ga (+, spin 1/2), 5.92 eV for Ta on O (3+), 5.75 eV for O on Sr (2+), 2.89 eV for interstitial Ga (+), 6.09 eV for O on Ta (2+, spin 1/2), 4.51 eV for O on Ga (+, spin 1), 4.60 eV for O on Sr (+, spin 1/2), 9.34 eV for Ta on O (2+, spin 1/2), 6.57 eV for Ga on O (+), 8.26 eV for O on Ta (+, spin 1) and 13.45 eV for Ta on O (+). Where a defect costs more at a greater charge, by these energies it never takes that charge with the Fermi level in the gap. Ta on Ga (2+) has 4 O at 1.84 to 1.87 Å, where Ga had 4 O at 1.84 Å.", "n-type limit: 0.81 eV, counted from the conduction-band bottom into the gap. With the Fermi level there, Ga on Ta (2−) costs nothing. This is in the growth that favours n-type doping most, with chemical potentials, counted from the elements at 0 K, of −3.53 eV for Sr, −0.09 eV for Ga, −2.74 eV for Ta and −3.44 eV for O, in equilibrium with solid Sr₂Ta₂O₇ from the Materials Project, solid GaO from our own calculations and solid SrTa₂O₆ from the Materials Project. The limit depends on how stable solid GaO really is, for which only a predicted structure was used.", "In that growth, with the Fermi level at the conduction-band bottom, the formation energies, in the order in which the acceptors would pin it, are −1.62 eV for Ga on Ta (2−), −1.23 eV for the Sr vacancy (2−), −1.83 eV for the Ga vacancy (3−), −1.18 eV for O on Sr (4−), −1.32 eV for O on Ga (5−), −0.27 eV for interstitial O (2−), −0.11 eV for Sr on Ta (3−), −0.19 eV for O on Ta (7−), 0.24 eV for the Ta vacancy (5−), 0.85 eV for O on Ga (4−, spin 1/2), 1.87 eV for O on Ta (6−, spin 1/2), 1.30 eV for O on Sr (3−, spin 1/2), 0.49 eV for Ga on Sr (−), 2.86 eV for the Ta vacancy (4−, spin 1/2), 4.24 eV for O on Ta (5−), 1.72 eV for the Ga vacancy (2−, spin 1/2), 2.82 eV for Ga on O (3−), 3.02 eV for O on Ga (3−), 1.08 eV for Sr on Ga (−), 6.40 eV for O on Ta (4−, spin 1/2), 3.39 eV for O on Sr (2−), 3.46 eV for Ga on O (2−, spin 1/2), 3.53 eV for Sr on Ta (2−, spin 1/2), 2.29 eV for Ga on Ta (−, spin 1/2), 8.06 eV for Ta on O (3−), 2.75 eV for interstitial O (−, spin 1/2), 5.61 eV for O on Ga (2−, spin 1/2), 8.90 eV for O on Ta (3−), 6.62 eV for Sr on O (2−), 3.79 eV for the Sr vacancy (−, spin 1/2), 8.04 eV for Ta on O (2−, spin 1/2), 4.55 eV for Ga on O (−), 11.73 eV for O on Ta (2−, spin 1/2), 6.66 eV for Sr on O (−, spin 1/2), 6.73 eV for O on Sr (−, spin 1/2), 8.75 eV for O on Ga (−), 9.36 eV for Ta on O (−) and 14.92 eV for O on Ta (−, spin 1). Where a defect costs more at a greater charge, by these energies it never takes that charge with the Fermi level in the gap. Ga on Ta (2−) has 6 O at 1.95 to 2.03 Å, where Ta had 6 O at 1.96 to 2.01 Å.", "O on Sr (4+) is left out, since it doesn't hold that charge here, and takes electrons from the valence band or from distant atoms. Sr on O (4−), Sr on O (3−), Ga on Ta (4−) and Ga on Ta (3−) are left out, since each doesn't hold that charge here, and gives electrons to the conduction band or to distant atoms. Whether a defect holds a charge was tested only in PBEsol or r²SCAN, so a state that is left out might be held with the Fermi level between r²SCAN's band edge and HSE06's. One of the runs for O on Ta (−, spin 1) gave no usable energy, so a cheaper form may have been missed. A hole or an electron in a wide orbital that is made of a band's own states is taken to move with that band's edge from r²SCAN to HSE06. The formation energies above include that change, which is 1.48 eV for O on Sr (2+), 0.34 eV for Ta on Ga (+, spin 1/2) and 0.74 eV for the Sr vacancy (−, spin 1/2)."]}, "run_times": {"this_property": ["Our DFT code, r²SCAN single point (16 atoms, 45 k-points): 3 s on 4 vCPUs (AMD EPYC 9R05).", "Our DFT code, HSE06 single point with band energies (16 atoms, 24 k-points, bands at 1 k-point): 41 s on 16 vCPUs (AMD EPYC).", "Our DFT code, r²SCAN single point with band energies (16 atoms, 100 k-points, bands at 4 k-points): 12 s on 4 vCPUs (Intel Xeon 6975P-C).", "Our DFT code, r²SCAN DFPT Γ-point phonons, permittivity and Born charges with their ground state (16 atoms, 45 k-points, further k-points of its own for the field's response): 27 s on 16 vCPUs (AMD EPYC).", "pydefect, finite-size charge corrections, 250 runs: 2 to 3 s each on 4 vCPUs, summing to 9.0 min.", "Its runs, timed or not, include those on the perfect crystal, and any on an element, but not those behind its hull of competing phases."]}}